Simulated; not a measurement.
{"step": "CH3C(CH3)(O)NC(CH3)N* → CH3C(CH3)O* + CH3C(N)N*", "face": "Cu(111)", "about": "Part of a network of reactions for the thermal atomic layer deposition of Cu on itself. The slab was cut from the crystal at rev-vdW-DF2's lattice (a = 3.608 Å), and is 6.2 Å thick, with its lowest 50% of atoms held. In rev-vdW-DF2's tests of this slab with Cl, CO and an adatom, a finer k-mesh than the energies' moved an energy of adsorption by up to 0.02 eV (1.4%), a wider cell (where the site was the same) by 0.03 eV (2.2%), and more held layers by 0.04 eV (3.0%), where the percentages are of those energies' mean size.", "method": "Plane-wave PAW DFT in our DFT code. rev-vdW-DF2 made the structures and vibrations, from starts that learned potentials proposed, and r²SCAN+rVV10, optB88-vdW and RPBE are single points on those structures. optB88-vdW is close kin to rev-vdW-DF2, so their agreement shows little, and RPBE has no dispersion, so it binds large fragments too weakly. A star marks what is adsorbed. Each fragment is alone in its cell on a clean face, where a film that grows is crowded and rough. Energies are electronic, with no zero-point energy unless they say so. The slab is Cu64, with its lowest 32 atoms held, in a cell of 0.90 nm² by 25 Å, with a dipole correction. Its k-mesh is 2×2 shifted for structures and 4×4 shifted for energies, which are extrapolated from a Gaussian smearing of 0.2 eV. Each energy had a search for lower electronic states. rev-vdW-DF2's also tested for a magnet, and the other methods have spin only where it found one. Wavenumbers are with the slab held still, so by the reduced mass the stretch of a bond to one of its atoms is too low, by up to about half where that atom is much the lighter. Reactants and products are each at their lowest found, and apart, from runs that aren't among those timed here. Atoms count as bonded within 1.22 times the sum of their covalent radii plus 0.1 Å, and hollows of different stacking aren't told apart.", "search": "The learned potential PET-MAD began 18 scans and 40 guesses with the bonds half made, and refined the lowest, which it also tried at 24 other places. Another learned potential climbed from 32 copies of the lowest tops. DFT tried 2 of the lowest paths, and a lower one may exist. Moves between sites and conformers are taken to be faster than the step. One calculator jumped between all these structures, which is the likely cause of any warning on its trajectory's energy.", "known_errors": ["Against 15 barriers of small molecules on Ru, Rh, Ir and NiAl, derived from measurements (three are those of functionals that match molecular beams, one of them RPBE), the mean absolute error was 0.41 eV (46% of the mean size) in rev-vdW-DF2, 0.50 (55%) in r²SCAN+rVV10, 0.35 (39%) in optB88-vdW and 0.16 (18%) in RPBE. On average rev-vdW-DF2 put the 7 from the gas 0.56 eV (77%) too low, the 5 splittings on the surface 0.29 eV (31%) too low and the 3 recombinations 0.28 eV (22%) too high. In rev-vdW-DF2, 29 differences between them of over 0.2 eV (0.87 on average) were 58% off, and 86% had the right sign. So rev-vdW-DF2 missed our pass mark (0.2 eV and 25%, with differences under 50% off and 85% right in sign). RPBE met it. Trends between faces are barely tested. No measured case had a halogen, a precursor or a large ligand, or was on Mo or a silicide.", "A random 162 steps were searched again on PET-MAD alone, about three times as hard and from another seed. In rev-vdW-DF2 its top was over 0.1 eV lower (about 14% of a typical barrier) in 24, and that much higher in 11. Only 10 of the lower ones were converged saddles that lead to the products, and those were at most 0.5 eV lower.", "As a test of the program alone, VASP made r²SCAN+rVV10 single points on the same structures for 1099 steps of smaller fragments without spin. Its barriers differed from our DFT code's by a mean 0.004 eV (0.6% of their mean size), and by at most 0.03."], "outcome": "The top is a saddle that was converged on DFT's forces, with a negative curvature along its mode. DFT relaxations from its two sides gave the structures before and after it. Those could stop at 0.05 eV/Å, so either may be a shelf and no true minimum.", "top_above_the_reactants_eV": {"rev-vdW-DF2": 0.97, "r²SCAN+rVV10": 0.95, "optB88-vdW": 0.96, "RPBE": 0.95, "range": "0.02 eV, 2% of their mean size (0.02 eV without RPBE)"}, "reaction_energy_eV": {"rev-vdW-DF2": 0.98, "r²SCAN+rVV10": 0.98, "optB88-vdW": 1.0, "RPBE": 0.59, "range": "0.41 eV, 46% of their mean size (0.02 eV without RPBE)", "signs": "agree"}, "rates": {"about": "By transition-state theory, at kT/h over the highest in free energy of the top and the two sides, with no tunnelling, diffusion or count of equivalent paths. Where two fragments meet, a constant is per site, and is to be multiplied by both coverages. The adsorbate's atoms vibrate harmonically on a rigid slab, with imaginary modes and those under 50 cm⁻¹ raised to that, which understates the entropy of what is loosely bound.", "°C": [200, 300, 400], "forward": {"rev-vdW-DF2_zero_point_change_to_the_top_eV": -0.08, "rev-vdW-DF2_prefactor_over_the_top_at_300_°C_per_s": "2.3e+13", "log10_rate_constant_per_s": {"rev-vdW-DF2": [3.8, 5.5, 6.8], "r²SCAN+rVV10": [4.0, 5.7, 6.9], "optB88-vdW": [4.0, 5.7, 6.9], "RPBE": [4.0, 5.7, 6.9], "range": [0.2, 0.2, 0.1], "range_without_RPBE": [0.2, 0.2, 0.1]}}, "backward": {"rev-vdW-DF2_zero_point_change_to_the_top_eV": 0.02, "rev-vdW-DF2_prefactor_over_the_top_at_300_°C_per_s": "7.9e+10", "log10_rate_constant_per_s": {"rev-vdW-DF2": [10.8, 10.8, 10.8], "r²SCAN+rVV10": [11.0, 10.9, 10.9], "optB88-vdW": [11.2, 11.1, 11.0], "RPBE": [6.8, 7.5, 8.0], "range": [4.4, 3.6, 3.0], "range_without_RPBE": [0.4, 0.3, 0.2]}}}, "in_rev-vdW-DF2": {"apart": {"CH3C(CH3)(O)NC(CH3)N*": "N to 3 Cu; N to 1 Cu; O to 2 Cu", "CH3C(CH3)O*": "O to 1 Cu", "CH3C(N)N*": "C to 1 Cu; N to 3 Cu (×2)"}, "along_the_path": {"before": {"eV_against_the_top_on_the_structures_mesh": -0.9, "parting_N7–C8_Å": 1.48, "bonded": "N to 3 Cu; N to 1 Cu; O to 2 Cu"}, "top": {"eV_against_the_top_on_the_structures_mesh": 0.0, "parting_N7–C8_Å": 2.28, "bonded": "C to 1 Cu; N to 3 Cu; N to 2 Cu; O to 1 Cu"}, "after": {"eV_against_the_top_on_the_structures_mesh": -0.09, "parting_N7–C8_Å": 3.11, "bonded": "C to 1 Cu; N to 3 Cu (×2); O to 1 Cu"}}, "at_the_top": {"bonds_to_the_slab_Å": {"C5–Cu(s)": [2.15], "N6–Cu(s)": [1.92, 2.0, 2.06], "N7–Cu(s)": [1.99, 2.09], "O17–Cu(s)": [2.02]}, "own_bonds_Å": {"C1–C5": 1.51, "C5–N6": 1.37, "C5–N7": 1.36, "C8–C9": 1.5, "C8–C13": 1.5, "C8–O17": 1.27}, "bader_charge_e": -1.39, "bader_charges_e": {"C1": 0.02, "C5": 0.83, "N6": -1.1, "N7": -1.04, "C8": 0.85, "C9": 0.02, "C13": 0.02, "O17": -1.16}, "work_function_eV": {"clean": 5.02, "with_it": 3.94}, "d_band_centre_of_the_bonded_atoms_when_clean_eV": -2.44, "largest_move_of_a_slab_atom_Å": 0.25, "wavenumbers_cm-1": "138i 35 74 91 112 155 175 182 185 210 221 251 275 304 326 396 444 517 534 560 624 786 871 875 940 957 999 1023 1035 1164 1218 1235 1332 1337 1343 1385 1402 1410 1419 1422 1435 1457 2909 2925 2938 2986 2992 3006 3036 3044 3061", "structure_Å": "C1 0.00 0.00 3.10; H2 -1.00 0.44 3.12; H3 0.14 -0.57 4.03; H4 0.76 0.79 3.06; C5 0.13 -0.93 1.91; N6 -1.04 -1.31 1.30; N7 1.36 -1.37 1.52; C8 3.23 -1.69 2.78; C9 2.66 -2.91 3.44; H10 1.75 -2.68 4.01; H11 2.45 -3.68 2.69; H12 3.42 -3.30 4.14; C13 3.33 -0.41 3.57; H14 4.26 -0.46 4.16; H15 2.49 -0.28 4.27; H16 3.41 0.45 2.90; O17 4.07 -1.84 1.84; Cu(s) 0.04 -0.31 -0.15; Cu(s) -2.49 -0.45 0.25; Cu(s) -1.20 -2.76 0.04; Cu(s) 1.35 -2.72 0.07; Cu(s) 2.52 -0.40 0.07; Cu(s) 3.90 -2.74 0.04"}}, "notes": ["In optB88-vdW the top lies below the reactants or the products, so the barrier is only the rise to the higher of those."], "run_times": ["a search for a fragment's poses with the learned potential PET-MAD (81 atoms): 626 s on 16 vCPUs (AMD EPYC).", "a search for a step's saddles with the learned potential PET-MAD (81 atoms): 1,238 s on 16 vCPUs (AMD EPYC).", "rev-vdW-DF2 search for a saddle and its ends in our DFT code, with the learned potential PET-MAD choosing the steps (81 atoms): 1,085 s on 16 vCPUs (Intel Xeon).", "rev-vdW-DF2 relaxation of a slab in our DFT code (64 atoms): 33 s on 16 vCPUs (AMD EPYC).", "rev-vdW-DF2 single point on a slab in our DFT code, with a search for lower electronic states, 3 runs (64 to 81 atoms): 22 to 404 s each on 16 vCPUs (AMD EPYC).", "r²SCAN+rVV10 single point on a slab in our DFT code, with a search for lower electronic states, 2 runs (64 to 81 atoms): 210 to 901 s each on 16 vCPUs (AMD EPYC, Intel Xeon).", "optB88-vdW single point on a slab in our DFT code, with a search for lower electronic states, 2 runs (64 to 81 atoms): 73 to 100 s each on 16 vCPUs (Intel Xeon).", "RPBE single point on a slab in our DFT code, with a search for lower electronic states, 2 runs (64 to 81 atoms): 50 to 81 s each on 16 vCPUs (AMD EPYC).", "searches for saddles and their ends with a learned potential, and not DFT (81 atoms): 12 s on one shared H100.", "rev-vdW-DF2 force constants of an adsorbate by finite differences in our DFT code, 3 runs (81 atoms): 611 to 1,925 s each on 16 vCPUs (AMD EPYC, Intel Xeon)."]}